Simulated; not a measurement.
{"formula": "CdCr2O4", "space_group": "Fd-3m", "property": "relaxed structure and ground state", "method": {"name": "PBEsol", "program": "dft", "in_general": "The crystal is relaxed with density functional theory in a plane-wave PAW code, using PBEsol, a GGA functional, with spin. DFT starts from a learned potential's guess (PET-MAD or PET-OMat) where that lies near the starting structure, and from the starting structure too where the guess goes far. A few collinear magnetic orders are tried wherever a moment survives, and the relaxation keeps the starting symmetry unless such an order lowers it. All this is at 0 K, for perfectly ordered crystals, without zero-point energy, spin–orbit coupling, a Hubbard U or long-range dispersion forces."}, "values": {"volume_Å3_per_atom": 11.18, "density_g_per_cm3": 5.95, "formation_energy_eV_per_atom": -1.746, "band_gap_eV": 1.15, "least_direct_gap_eV": 1.31, "magnetic_order": "antiferromagnetic", "net_spin_moment_μB_per_formula_unit": 0.0, "largest_atomic_spin_moment_μB": 2.33}, "structure": {"origin_choice": 2, "cell": {"a": 8.554}, "sites": [["Cd", "8a", 0.125, 0.125, 0.125], ["Cr", "16d", 0.5, 0.5, 0.5], ["O", "32e", 0.2687, 0.2687, 0.2687]], "relaxed_in": "PBEsol", "starting_structure": "a measured one from the Crystallography Open Database", "before_relaxation": {"space_group": "Fd-3m", "origin_choice": 2, "cell": {"a": 8.596}, "sites": [["Cd", "8a", 0.125, 0.125, 0.125], ["Cr", "16d", 0.5, 0.5, 0.5], ["O", "32e", 0.2646, 0.2646, 0.2646]]}}, "measured": ["Measured at an unlisted temperature: a = 8.596 Å (Raccah et al., Journal of Applied Physics, 1966; COD 9012052). The relaxed volume is 1.5% smaller. In the measured cell, the relaxed fractional coordinates put every atom within 0.07 Å of its measured place."], "notes_on_the_results": {"notes": ["Relaxed CdCr₂O₄: space group Fd-3m, 14 atoms in the primitive cell, 11.18 Å³ per atom, 5.95 g/cm³", "Neighbours: Cd has 4 O at 2.13 Å [CdO₄ tetrahedron]. Cr has 6 O at 1.99 Å [CrO₆ octahedron, angles 80 to 100°]. O has 3 Cr at 1.99 Å and 1 Cd at 2.13 Å. The shortest Cr–Cr distance is 3.02 Å, Cd–Cr 3.55 Å and Cd–Cd 3.70 Å.", "Formation energy: −1.746 eV per atom, from hcp Cd (space group P6_3/mmc), bcc Cr (space group Im-3m) and O₂ molecules.", "Magnetism: antiferromagnetic, with no net moment. Spins are opposed in 2/3 of the Cr–Cr pairs at 3.02 Å. The spins form (210) layers 1.0 Å apart, two up and two down. The moments within atomic spheres, whose radii are about 0.4 of each atom's shortest bond and so grow with it, are Cr ±2.33 μB.", "This is the lowest state found from six collinear starts. On the structure relaxed from parallel spins, rougher runs with fewer k-points give the states these energies in meV per Cr, by the share of Cr–Cr pairs that are opposed: this order (2/3 at 3.03 Å and 1/3 at 5.25 Å), −17.1; 2/3 at 3.03 Å and 2/3 at 5.25 Å, −11.6; 1/3 at 3.03 Å and 2/3 at 5.25 Å, −10.0; half at 3.03 Å and half at 5.25 Å, −9.1; parallel, 0. With each relaxed and with the full k-points, this state lies 22 meV per Cr below parallel spins. The list leaves out the state without moments, which lies at +1387.", "This order strains the crystal by up to 0.7% and shifts atoms by up to 0.02 Å, which is averaged out in the structure above.", "Band gap (PBEsol): 1.15 eV, indirect. The least direct gap is 1.31 eV. That is in the zone of the magnetic cell, which is twice as large as the crystal's primitive cell and folds its bands."]}, "run_times": {"this_calculation": ["PBEsol single point, 10 runs: from 2 s (14 atoms, 4×4×4 k-mesh, light settings) to 88 s (28 atoms, 108 k-points, spin-polarised) on 4 vCPUs, summing to 3.0 min.", "PBEsol relaxation (14 atoms, 5×5×5 k-mesh, spin-polarised, 5 steps): 37 s on 4 vCPUs (Intel Xeon).", "PBEsol relaxation (28 atoms, 36 k-points, spin-polarised, 6 steps): 82 s on 16 vCPUs (Intel Xeon).", "PBEsol single point with band energies, 3 runs (28 atoms, 108 k-points, spin-polarised): from 47 s (bands at 22 k-points) to 99 s (bands at 64 k-points) on 16 vCPUs (Intel Xeon), summing to 3.4 min.", "Together these used 90 vCPU-minutes."]}}